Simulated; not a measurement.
{"formula": "BaSc2Te4", "space_group": "Pnma", "property": "point defect", "of": {"defect": "La on Ba's site"}, "method": {"name": "HSE06 supercell at one k-point, with the atoms held where r²SCAN+rVV10 left them after a search in PBEsol, and corrected for its size", "program": "VASP 6.6.1, with our DFT code for the band gap and the permittivities, and pydefect 0.10.1 for the correction"}, "notes": ["Charges from +1 to −1 were calculated, in a supercell of 84 atoms whose images lie 12.9 Å apart. There, at one mean-value k-point, away from Γ, VASP relaxed ten defect structures with PBEsol, and then, with r²SCAN+rVV10, the best at each charge that the defect held. A relaxation stops, often at its first step in the second functional, once it is predicted to gain under 4 meV more in the first or 8 meV in the second, and that gain is counted. One that runs out of steps may have up to 50 meV left. The size correction (after Kumagai and Oba) uses a static permittivity of 16 to 20 by axis.", "Only the nearest neighbours are listed, so longer bonds may be left out.", "A shallow level's depth isn't the hybrid's own, since the model takes its mass and permittivity from the study in r²SCAN.", "The remaining notes are on the crystal's structure and ground state.", "Without spin–orbit coupling, a narrow gap in r²SCAN+rVV10 of a compound of Sb, Te, Hg or Tl can be too wide as well as too narrow.", "With spin–orbit coupling a gap in r²SCAN+rVV10 is usually too narrow, so it needn't be nearer the real one than the gap without."], "caution": "Some of these results are doubtful; see the notes after them.", "structure": {"cell": {"a": 13.349, "b": 4.284, "c": 15.595}, "sites": [["Ba", "4c", 0.2374, 0.25, 0.1718], ["Sc", "4c", 0.0561, 0.25, 0.3904], ["Sc", "4c", 0.0804, 0.25, 0.9035], ["Te", "4c", 0.0882, 0.25, 0.5738], ["Te", "4c", 0.297, 0.25, 0.8502], ["Te", "4c", 0.3781, 0.25, 0.5264], ["Te", "4c", 0.4716, 0.25, 0.2845]], "relaxed_in": "r²SCAN+rVV10", "starting_structure": "a calculated one from the Materials Project"}, "values": {"host_band_gap_eV": 1.04, "stable_charges": [1, 0], "transition_levels": [{"charges": "+1/0", "above_valence_band_eV": 1.02, "below_conduction_band_eV": 0.02, "kind": "shallow donor"}]}, "ground_state": {"method": "r²SCAN+rVV10", "program": "our DFT code", "energy_above_hull_meV_per_atom": 0, "magnetic_order": "none"}, "notes_on_the_results": {"notes": ["VASP then ran HSE06 on two of the defect's structures and on the perfect cell, with the atoms held. Those are the states that were stable in r²SCAN or might become so, with any other spin that lay lowest in PBEsol but that neither of the two could hold, and the hybrid hasn't tested any other charge. The valence-band top is the perfect cell's highest level, moved by r²SCAN's step from its k-point to the true top, and the gap of 1.0 eV is HSE06's by our DFT code. These values leave out spin–orbit coupling, which narrows the ground state's gap by 0.22 eV.", "As the Fermi level rises through the gap, the defect's charge goes from +1 to 0. (+1/0) is shallow: no deeper state of its electron was found, and a hydrogen-like model with a calculated band mass of 0.5 free-electron masses binds it by roughly 0.021 eV. No negative state was found to be stable in the gap.", "Counting from the valence-band top, the study from r²SCAN+rVV10's energies, in the same gap, has (+1/0) shallow, about 0.021 eV from the conduction-band bottom by a hydrogen-like model.", "At a charge of +1, it has 8 Te at 3.38 to 3.52 Å and 1 Sc at 4.19 Å, where Ba had 8 Te at 3.48 to 3.61 Å and 1 Sc at 4.18 Å.", "Where La has a partly filled d or f shell, its levels are less sure, since its structures and spins come from semilocal functionals, and a hybrid too can misplace such a shell. At a charge of −1 the extra electrons spread widely from each of the search's usual starting structures that settled in PBEsol, whose conduction band lies too low. So four distorted starting structures were relaxed again at a k-point where that band lies 0.35 eV higher. None gave a settled structure with those electrons localised in the gap. A DX centre isn't ruled out.", "The remaining notes are on the crystal's structure and ground state.", "The ground state's band edges weren't searched for again with spin–orbit coupling, so its gap with that may be too wide."], "on_the_method": {"known_error": "Twenty donors' levels were 0.13 eV from measured ones on average, but the eight deeper than 0.1 eV were 0.3 off and the worst 1.2."}}, "run_times": {"this_property": ["Our DFT code, r²SCAN single point, 2 runs (28 atoms): 23 s (12 k-points) and 91 s (60 k-points) on 4 vCPUs (Intel Xeon).", "Our DFT code, r²SCAN single point with band energies (28 atoms, 24 k-points, bands at 63 k-points): 4 s on one H100 GPU.", "Our DFT code, r²SCAN single point with band energies (28 atoms, 24 k-points, bands at 4 k-points): 67 s on 4 vCPUs (Intel Xeon Platinum 8375C).", "Our DFT code, HSE06 single point with band energies (28 atoms, 10 k-points, bands at 1 k-point): 4.8 min on 32 vCPUs (AMD EPYC).", "Our DFT code, r²SCAN single point with band energies (28 atoms, 24 k-points, bands at 4 k-points): 16 s on 16 vCPUs (AMD EPYC).", "Our DFT code, r²SCAN DFPT Γ-point phonons, permittivity and Born charges with their ground state (28 atoms, 60 k-points, further k-points of its own for the field's response): 9.6 min on 16 vCPUs (AMD EPYC).", "pydefect, finite-size charge corrections, 10 runs: 2 to 4 s each on 4 vCPUs, summing to 29 s.", "Its runs, timed or not, include those on the perfect crystal, and the semilocal search for the defect's structures."]}}